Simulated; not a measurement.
{"formula": "CrVTe4", "space_group": "C2/m", "property": "magnetic ground state among collinear orders", "method": {"name": "r²SCAN+rVV10", "program": "dft", "known_error": "On metals of V to Ni other than oxides and halides in our tests, it told rightly whether a magnet has a net moment or is an antiferromagnet in 82 of 96, made strong magnets' net moments 14% too large on average, and gave moments to 13 of 22 that have no magnetic order. Its competing phases and elements may have used any of our builds. Put on one zero, their energies agreed within 0.13 meV per atom in nine of ten, but about one magnetic run in fifty ended in another state."}, "notes": ["The moments are spins alone, and a site's is that within a sphere whose radius is about 0.4 of its atom's shortest bond.", "A label such as Te1 counts that element's sites, in the structure's order.", "The values with spin–orbit coupling rest on a further run, with no atom moved and the spins started along c. All the others leave it out.", "The polarisation is averaged over about 0.1 eV.", "Moments that are too large can reverse the polarisation's sign, as they do in iron.", "In our tests, without rVV10, r²SCAN made most magnetic metals' net moments too large, a few by over half. A weak moment can be several times too large, and even a large one may not be real."], "caution": "Some of these results are doubtful; see the notes after them.", "values": {"magnetic_order": "ferromagnetic", "kind_of_order_is_decided_in_this_method": true, "net_moment_μB_per_formula_unit": 3.92, "magnetisation_T": 0.29, "site_moments_μB": {"Cr": 2.97, "V": 1.62, "Te1": -0.17, "Te2": -0.17}, "spin_polarisation_at_fermi_level_percent": 37, "with_spin_orbit": {"sizes_of_spin_moments_μB": {"Cr": 2.98, "V": 1.63, "Te": 0.17}, "net_spin_moment_μB_per_formula_unit": 3.92}, "without_it_on_the_same_k_points": {"sizes_of_spin_moments_μB": {"Cr": 2.98, "V": 1.62, "Te": 0.17}, "net_spin_moment_μB_per_formula_unit": 3.94}, "list_of_orders": [{"order": "parallel spins", "energy_meV_per_magnetic_atom": 0}, {"order": "spins opposed in none of the Cr–Cr pairs at 3.72 Å, none of the Cr–V pairs at 3.82 Å and half at 6.27 Å", "energy_meV_per_magnetic_atom": 3.1}, {"order": "spins opposed in none of the Cr–Cr pairs at 3.72 Å, none of the Cr–V pairs at 3.82 Å and all at 6.27 Å", "energy_meV_per_magnetic_atom": 10.2}, {"order": "spins opposed in all of the Cr–Cr pairs at 3.72 Å, half of the Cr–V pairs at 3.82 Å and none at 6.27 Å", "energy_meV_per_magnetic_atom": 53}, {"order": "Cr opposed to V (spins opposed in none of the Cr–Cr pairs at 3.72 Å, all of the Cr–V pairs at 3.82 Å and all at 6.27 Å)", "energy_meV_per_magnetic_atom": 66}]}, "structure": {"cell": {"a": 14.235, "b": 3.72, "c": 6.675, "beta": 118.46}, "sites": [["Cr", "2a", 0, 0, 0], ["V", "2d", 0, 0.5, 0.5], ["Te", "4i", 0.1275, 0, 0.4582], ["Te", "4i", 0.3729, 0, 0.0402]], "relaxed_in": "r²SCAN+rVV10", "starting_structure": "a calculated one from the Alexandria database"}, "ground_state": {"method": "r²SCAN+rVV10", "program": "dft", "energy_above_hull_meV_per_atom": 64}, "notes_on_the_results": {"notes": ["By their coarse meshes of k-points, the list's energies can be several meV off.", "This is the lowest state found from 17 collinear starts. The list's distances and energies, per Cr or V atom, are from rougher runs with fewer k-points, on the structure relaxed from parallel spins. With the two compared states relaxed and with the full k-points, the best other state of short period (spins opposed in none of the Cr–Cr pairs at 3.72 Å, none of Cr–V at 3.82 Å and all at 6.27 Å) lies 12.2 meV per Cr or V atom higher. An order that turns over less often, as with two layers up and two down, or unevenly, as with one spin in four, lies closer to parallel spins, at +5.4 meV per Cr or V atom with the full k-points, but isn't counted as the best other state. The list leaves out further states, from +56 up."]}}